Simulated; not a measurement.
{"material": "amorphous Si₀.₅Y₀.₅O₁.₂₇N₀.₃₂ on GaN", "family": "amorphous insulators on GaN and silicon carbide", "design": {"channel": "GaN", "host": "Y", "guest": "Si", "share": 0.5, "nitrogen": 0.2}, "what": "one cell of amorphous Si₀.₅Y₀.₅O₁.₂₇N₀.₃₂", "formula": "Y21N13O54Si21", "method": "Quenched from the melt with the learned potential PET-MAD, which also gave the vibrations, and relaxed with its cell in r²SCAN (our DFT code). The gap with vibrations is from one snapshot, so its difference from the gap at rest is noisy. A gap is at Γ. It passes over one filled level for every 20 anions, and up to as many empty ones that are spread over fewer than ten atoms. The optical permittivity is from r²SCAN in VASP.", "check_against_measurements": {"summary": "Barriers for holes were compared with 18 photoemission values from three groups, mostly of simple oxides on GaN. A change of insulator within one group's values was 0.63 eV off, against 1.03 eV for predicting no change, but among the metal oxides alone it was hardly better than predicting no change. Barriers for electrons failed the same check (1.6 eV off, no better than no change), and oxynitrides, the interface's own dipole and the other properties are unchecked.", "properties": {"barrier for holes": {"bar": "missed, with an error in a change of 0.63 eV, where 0.5 was allowed and predicting no change gives 1.03", "least_change_taken_as_resolved": "0.65 eV"}}, "failed": {"barrier for electrons": "an error in a change of 1.63 eV, against a bar of 0.50 and 1.60 for predicting no change"}}, "known_limit": "Against 12 measured cases on GaN and SiC, ten of this method's conduction edges were within about 0.8 eV, as often high as low. MgO's was about 3 eV too low, and that of an oxide of Al and Ti 1.5 eV too high. So a change in the barrier for electrons between insulators was no better than predicting none.", "caveats": ["By our own rule, a cell is partly crystallised if its cations' strongest Bragg peak is over half a perfect crystal's. Glassy ones have 0.15 to 0.4 of it, and some lie between.", "The hybrid's gaps of these glasses can miss those of real films by about 2 eV either way. Silica's is 9.9 eV against a measured 8.9 (Afanas'ev and Stesmans, 2000), and MgO's barriers on GaN are 2.3 eV for holes and 0.1 for electrons, against a measured 1.2 and 2.8 (Supardan and colleagues, 2019)."], "quench_ps": 13.8, "partly_crystallised": false, "density_g_cm3": 3.841, "optical_permittivity_zz": 3.302, "gap_ev": {"r2scan": 4.023, "hse06": 4.935, "dielectric_dependent_pbe0": 6.116, "dielectric_dependent_pbe0_with_vibrations": 5.759}, "cations": {"Si": {"anions_around": 4.0, "median_bond_angstrom": 1.652}, "Y": {"anions_around": 6.429, "median_bond_angstrom": 2.331}}, "largest_force_left_ev_angstrom": 0.024, "structure_from_learned_potential": {"lattice_angstrom": [[11.474, 0.0, 0.0], [0.0, 11.474, 0.0], [0.0, 0.0, 11.474]], "sites_fractional": [["Y", 0.5129, 0.5902, 0.4798], ["Si", 0.089, 0.9438, 0.035], ["Y", 0.8148, 0.8576, 0.9598], ["O", 0.7716, 0.0138, 0.0668], ["Si", 0.0726, 0.8557, 0.7859], ["O", 0.0643, 0.7201, 0.824], ["Si", 0.7093, 0.3495, 0.7895], ["O", 0.0933, 0.6627, 0.1412], ["O", 0.9012, 0.6994, 0.2436], ["N", 0.849, 0.4989, 0.343], ["O", 0.4156, 0.4491, 0.6296], ["Y", 0.8269, 0.5188, 0.9796], ["O", 0.25, 0.1202, 0.872], ["N", 0.7571, 0.7613, 0.7426], ["O", 0.9755, 0.8656, 0.6793], ["O", 0.0169, 0.5014, 0.8796], ["Y", 0.0096, 0.3058, 0.8195], ["O", 0.7214, 0.1294, 0.2605], ["Si", 0.3178, 0.4859, 0.2786], ["Y", 0.5053, 0.417, 0.0216], ["Si", 0.6225, 0.7545, 0.6837], ["Si", 0.9374, 0.0598, 0.832], ["N", 0.8059, 0.9244, 0.5527], ["O", 0.6061, 0.4426, 0.7696], ["O", 0.1896, 0.4337, 0.2368], ["N", 0.2715, 0.6256, 0.3052], ["O", 0.322, 0.1206, 0.3448], ["Si", 0.2282, 0.1467, 0.4406], ["Y", 0.0209, 0.9153, 0.4841], ["O", 0.896, 0.6914, 0.0111], ["N", 0.0542, 0.4213, 0.4583], ["Y", 0.5657, 0.0614, 0.7163], ["N", 0.5745, 0.2269, 0.0906], ["O", 0.3486, 0.7448, 0.4901], ["Y", 0.7663, 0.1031, 0.4528], ["O", 0.6187, 0.7729, 0.5338], ["Y", 0.2906, 0.7283, 0.1276], ["O", 0.9086, 0.1665, 0.9228], ["Y", 0.7084, 0.1554, 0.9511], ["O", 0.3739, 0.4445, 0.4046], ["Si", 0.8267, 0.8835, 0.6942], ["Y", 0.0664, 0.5709, 0.3252], ["O", 0.194, 0.9003, 0.733], ["O", 0.2134, 0.5688, 0.7577], ["O", 0.8043, 0.7105, 0.4371], ["N", 0.5189, 0.0611, 0.9248], ["Y", 0.6346, 0.9508, 0.1869], ["Si", 0.0039, 0.2929, 0.4077], ["O", 0.6033, 0.1443, 0.546], ["O", 0.9289, 0.0191, 0.3632], ["O", 0.3833, 0.3173, 0.9171], ["O", 0.3352, 0.1672, 0.068], ["Si", 0.4759, 0.1229, 0.0521], ["Y", 0.3691, 0.8272, 0.6558], ["O", 0.1535, 0.303, 0.9684], ["O", 0.4239, 0.5354, 0.8528], ["O", 0.1169, 0.7522, 0.4272], ["O", 0.4628, 0.0164, 0.1503], ["O", 0.1075, 0.1992, 0.3878], ["N", 0.9773, 0.8795, 0.112], ["O", 0.3434, 0.7528, 0.8358], ["Y", 0.3485, 0.9534, 0.8927], ["Si", 0.3076, 0.6189, 0.8588], ["O", 0.1757, 0.0311, 0.5114], ["O", 0.666, 0.6474, 0.2627], ["Si", 0.7982, 0.6329, 0.3163], ["Y", 0.9207, 0.0726, 0.1877], ["Si", 0.6121, 0.6786, 0.1287], ["N", 0.8086, 0.9918, 0.7976], ["O", 0.2727, 0.8544, 0.2894], ["O", 0.2548, 0.5956, 0.9854], ["O", 0.8886, 0.26, 0.4903], ["O", 0.6344, 0.4558, 0.5097], ["O", 0.4066, 0.4697, 0.1697], ["Si", 0.2555, 0.7488, 0.3829], ["Y", 0.2095, 0.1192, 0.6878], ["Si", 0.4931, 0.5156, 0.7281], ["Y", 0.216, 0.4203, 0.583], ["O", 0.6417, 0.568, 0.0449], ["N", 0.022, 0.9474, 0.8943], ["O", 0.7278, 0.3563, 0.9312], ["O", 0.6682, 0.218, 0.7693], ["N", 0.9373, 0.4617, 0.1189], ["O", 0.4805, 0.7213, 0.1399], ["O", 0.288, 0.2344, 0.5376], ["O", 0.9405, 0.284, 0.2747], ["O", 0.1557, 0.3087, 0.7121], ["Si", 0.2767, 0.2347, 0.9511], ["Si", 0.9721, 0.7342, 0.1236], ["Si", 0.067, 0.5863, 0.7746], ["Y", 0.2712, 0.0243, 0.1961], ["N", 0.2281, 0.8943, 0.0358], ["O", 0.0099, 0.5506, 0.6538], ["O", 0.5636, 0.2818, 0.3248], ["O", 0.0954, 0.07, 0.1072], ["N", 0.5225, 0.6465, 0.6735], ["O", 0.3816, 0.0182, 0.6956], ["Si", 0.6447, 0.2464, 0.2206], ["Si", 0.7304, 0.8313, 0.4671], ["O", 0.6872, 0.9064, 0.358], ["O", 0.5476, 0.8694, 0.7237], ["Si", 0.8654, 0.4008, 0.2293], ["Y", 0.8614, 0.4539, 0.545], ["Y", 0.5033, 0.3038, 0.4924], ["Y", 0.1227, 0.4683, 0.0588], ["O", 0.8326, 0.3837, 0.7304], ["O", 0.0129, 0.1217, 0.7299], ["O", 0.684, 0.7941, 0.0861], ["O", 0.74, 0.3479, 0.1865]]}, "structure_after_r2scan": {"lattice_angstrom": [[11.098, 0.022, -0.449], [0.022, 11.444, -0.062], [-0.449, -0.062, 11.942]], "sites_fractional": [["Y", 0.4887, 0.5956, 0.4742], ["Si", 0.0972, 0.9385, 0.0352], ["Y", 0.8248, 0.8474, 0.9455], ["O", 0.778, 0.9985, 0.0473], ["Si", 0.0689, 0.8569, 0.7877], ["O", 0.0526, 0.7196, 0.8172], ["Si", 0.7054, 0.336, 0.7851], ["O", 0.1146, 0.6554, 0.139], ["O", 0.9195, 0.694, 0.2333], ["N", 0.8585, 0.5087, 0.3459], ["O", 0.4074, 0.4527, 0.6122], ["Y", 0.8165, 0.512, 0.01], ["O", 0.2497, 0.1265, 0.8887], ["N", 0.7672, 0.7517, 0.715], ["O", 0.9768, 0.8725, 0.6727], ["O", 0.0198, 0.4995, 0.8831], ["Y", 0.9863, 0.3022, 0.8246], ["O", 0.7319, 0.1412, 0.1983], ["Si", 0.3336, 0.4926, 0.2756], ["Y", 0.4692, 0.4442, 0.0215], ["Si", 0.6282, 0.7479, 0.652], ["Si", 0.9242, 0.0549, 0.8308], ["N", 0.7908, 0.9302, 0.5418], ["O", 0.6065, 0.4356, 0.7543], ["O", 0.2069, 0.432, 0.2308], ["N", 0.2954, 0.6211, 0.3354], ["O", 0.3201, 0.096, 0.3847], ["Si", 0.2178, 0.1284, 0.4643], ["Y", 0.0012, 0.8997, 0.4756], ["O", 0.9066, 0.6775, 0.0064], ["N", 0.0656, 0.4094, 0.458], ["Y", 0.5904, 0.0581, 0.6916], ["N", 0.5474, 0.2684, 0.1004], ["O", 0.3481, 0.7679, 0.4981], ["Y", 0.7507, 0.1063, 0.4211], ["O", 0.6251, 0.7498, 0.5044], ["Y", 0.304, 0.7271, 0.137], ["O", 0.8894, 0.1566, 0.918], ["Y", 0.6983, 0.1602, 0.9757], ["O", 0.4178, 0.4279, 0.3718], ["Si", 0.8234, 0.8817, 0.6771], ["Y", 0.0787, 0.5537, 0.3203], ["O", 0.1966, 0.9048, 0.7549], ["O", 0.2084, 0.574, 0.7624], ["O", 0.8249, 0.7428, 0.4113], ["N", 0.5211, 0.0508, 0.9942], ["Y", 0.6233, 0.945, 0.1532], ["Si", 0.0047, 0.2832, 0.4088], ["O", 0.616, 0.152, 0.5437], ["O", 0.9145, 0.0071, 0.3504], ["O", 0.3081, 0.3538, 0.9667], ["O", 0.3173, 0.1726, 0.0896], ["Si", 0.465, 0.1416, 0.0914], ["Y", 0.3639, 0.8394, 0.6641], ["O", 0.1027, 0.2797, 0.9903], ["O", 0.4271, 0.5292, 0.8334], ["O", 0.1133, 0.746, 0.4176], ["O", 0.4725, 0.0603, 0.2046], ["O", 0.1001, 0.1777, 0.3878], ["N", 0.9888, 0.8693, 0.1045], ["O", 0.3621, 0.7551, 0.8343], ["Y", 0.3561, 0.9577, 0.9082], ["Si", 0.3173, 0.6242, 0.8548], ["O", 0.1628, 0.017, 0.5323], ["O", 0.6798, 0.6549, 0.2461], ["Si", 0.8149, 0.6446, 0.3089], ["Y", 0.924, 0.0573, 0.18], ["Si", 0.6193, 0.689, 0.1198], ["N", 0.7959, 0.9837, 0.7801], ["O", 0.2701, 0.8479, 0.2892], ["O", 0.2836, 0.6006, 0.9807], ["O", 0.8882, 0.2507, 0.4817], ["O", 0.6428, 0.4629, 0.5098], ["O", 0.4059, 0.5247, 0.167], ["Si", 0.2555, 0.7525, 0.3877], ["Y", 0.2012, 0.1186, 0.7063], ["Si", 0.4933, 0.5167, 0.7133], ["Y", 0.1988, 0.4109, 0.609], ["O", 0.6227, 0.5733, 0.0405], ["N", 0.0177, 0.9426, 0.8953], ["O", 0.7616, 0.3579, 0.9143], ["O", 0.636, 0.2126, 0.7971], ["N", 0.9568, 0.4669, 0.1395], ["O", 0.4988, 0.7652, 0.1366], ["O", 0.2646, 0.2251, 0.5597], ["O", 0.934, 0.2845, 0.2798], ["O", 0.1462, 0.3057, 0.7366], ["Si", 0.2381, 0.2313, 0.9788], ["Si", 0.9861, 0.7249, 0.119], ["Si", 0.0584, 0.5814, 0.7798], ["Y", 0.278, 0.0268, 0.2199], ["N", 0.2425, 0.8924, 0.0428], ["O", 0.999, 0.5301, 0.6631], ["O", 0.6301, 0.2626, 0.3405], ["O", 0.1004, 0.0631, 0.1094], ["N", 0.5206, 0.6469, 0.6618], ["O", 0.3946, 0.0238, 0.726], ["Si", 0.6553, 0.2647, 0.21], ["Si", 0.7194, 0.8386, 0.4458], ["O", 0.6665, 0.9173, 0.3419], ["O", 0.5576, 0.8715, 0.6721], ["Si", 0.8746, 0.4099, 0.2361], ["Y", 0.8498, 0.4403, 0.5411], ["Y", 0.5262, 0.3123, 0.4826], ["Y", 0.1375, 0.4656, 0.0516], ["O", 0.8156, 0.3428, 0.7056], ["O", 0.004, 0.1197, 0.7426], ["O", 0.7014, 0.787, 0.0673], ["O", 0.7407, 0.375, 0.1751]]}, "run_times": ["r²SCAN and HSE06 on the channel's crystal in our DFT code (4 atoms): 11 s on 16 vCPUs (Intel Xeon).", "melt, quench and vibrations of the glass with PET-MAD, 6 runs (109 atoms): 2,587 to 2,685 s each on 4 vCPUs (AMD EPYC).", "r²SCAN relaxation of the glass in our DFT code, 6 runs (109 atoms): 189 to 656 s each on 16 vCPUs (AMD EPYC, Intel Xeon).", "levels of the glass in our DFT code, once with HSE06 and twice with dielectric-dependent PBE0, 6 runs (109 atoms): 185 to 458 s each on 16 vCPUs (AMD EPYC, Intel Xeon).", "melt and quench of the insulator on the channel with PET-MAD, 10 runs (290 atoms): 515 to 1,309 s each on 16 vCPUs (AMD EPYC, Intel Xeon).", "r²SCAN relaxation of the stack in our DFT code, 10 runs (380 atoms): 446 to 1,034 s each on 16 vCPUs (Intel Xeon)."]}